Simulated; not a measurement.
{"formula": "BaSrMgWO6", "space_group": "F-43m", "property": "elastic stiffness", "method": {"name": "r²SCAN, from the stresses under strains of about 1% with the atoms relaxed, at 0 K", "program": "dft", "known_error": "In our tests of r²SCAN on semiconductors and insulators without moments, the bulk modulus was typically 6% from the measured one (167 crystals), and the shear modulus 4%, mostly too high (57)."}, "notes": ["The constants are the independent ones, in Voigt's notation.", "The first three moduli are a polycrystal's, as Hill's means of Reuss's and Voigt's bounds, and they give the sound speeds and the Debye temperature. The hydrostatic bulk modulus is a single crystal's, in the limit of zero pressure. The minimum conductivity is Cahill's estimate of what vibrations alone would carry in the same solid fully disordered, at high temperature, and isn't the crystal's.", "An elastically stable crystal can still have unstable vibrations.", "The values leave out spin–orbit coupling.", "The remaining notes are on the crystal's structure and ground state.", "In a wide-gap oxide of Ti, V, Nb, Ta, Mo or W, the gap in r²SCAN is typically 0 to 15% below the measured edge of absorption, by our tests."], "values": {"bulk_modulus_GPa": 140, "shear_modulus_GPa": 87.2, "young_modulus_GPa": 217, "poisson_ratio": 0.24, "elastically_stable": true, "elastic_constants_GPa": {"C11": 239, "C12": 90.8, "C44": 97.4}, "density_g_per_cm3": 6.82, "hydrostatic_bulk_modulus_GPa": 140, "bulk_modulus_bounds_GPa": [140, 140], "shear_modulus_bounds_GPa": [86.4, 88.0], "universal_anisotropy_index": 0.09, "bulk_over_shear_modulus": 1.61, "young_moduli_along_x_y_z_GPa": [189, 189, 189], "linear_compressibilities_along_x_y_z_per_TPa": [2.38, 2.38, 2.38], "longitudinal_sound_speed_km_per_s": 6.13, "transverse_sound_speed_km_per_s": 3.58, "mean_sound_speed_km_per_s": 3.97, "debye_temperature_K": 504, "minimum_lattice_thermal_conductivity_W_per_m_K": 1.3}, "structure": {"cell": {"a": 8.017}, "sites": [["Ba", "4a", 0, 0, 0], ["Sr", "4b", 0.5, 0.5, 0.5], ["Mg", "4c", 0.25, 0.25, 0.25], ["W", "4d", 0.75, 0.75, 0.75], ["O", "24g", 0.5101, 0.25, 0.25]], "relaxed_in": "r²SCAN", "starting_structure": "a calculated one from the Materials Project"}, "ground_state": {"method": "r²SCAN", "program": "dft", "energy_above_hull_meV_per_atom": 11, "magnetic_order": "none"}, "run_times": {"this_property": ["r²SCAN relaxation in a fixed cell for the elastic constants, 2 runs (10 atoms, 5×5×5 k-mesh): 19 s (6 steps) and 36 s (5 steps) on 4 vCPUs (Intel Xeon)."]}}